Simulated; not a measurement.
{"formula": "YHCl2", "space_group": "P6_3/mmc", "property": "spin–orbit splittings at the band edges", "method": {"name": "r²SCAN with spin–orbit coupling", "program": "dft", "known_error": "In our tests on 11 semiconductors with no atom heavier than tellurium, r²SCAN's split-off energies were typically 5% under the measured ones (in Carrier and Wei, arXiv:cond-mat/0403409), while its gaps are usually too narrow, and its spin splittings have had only one test against measurement (Sakano et al., arXiv:1205.3005)."}, "notes": ["The bands, and so the gap, were made self-consistent with spin–orbit coupling, with no atom moved.", "The crystal has an inversion, which with time reversal keeps every level twofold, so no band's spins are split.", "The remaining notes are on the crystal's structure and ground state.", "The gap of a halide in r²SCAN+rVV10 is typically 25 to 35% too narrow, by our tests."], "values": {"r²SCAN_gap_without_the_coupling_eV": 4.69, "r²SCAN_gap_with_the_coupling_eV": 4.67, "valence_top_at": "Γ", "conduction_bottom_at": "Γ", "valence_spin_splitting_meV": 0, "valence_spin_splitting_coefficient_α_eV_Å": 0, "conduction_spin_splitting_meV": 0, "conduction_spin_splitting_coefficient_α_eV_Å": 0}, "structure": {"cell": {"a": 3.728, "c": 12.954}, "sites": [["Y", "2b", 0, 0, 0.25], ["H", "2c", "1/3", "2/3", 0.25], ["Cl", "4f", "1/3", "2/3", 0.6148]], "relaxed_in": "r²SCAN+rVV10", "starting_structure": "a calculated one from the Open Quantum Materials Database"}, "ground_state": {"method": "r²SCAN+rVV10", "program": "dft", "energy_above_hull_meV_per_atom": 0, "magnetic_order": "none"}, "notes_on_the_results": {"notes": ["Without the coupling, neither edge is a threefold level that lies clear of the other bands, so no split-off energy is given."]}, "run_times": {"this_property": ["r²SCAN single point, 2 runs (8 atoms): 3 s (72 k-points) and 7 s (300 k-points) on 4 vCPUs (AMD EPYC).", "r²SCAN single point with band energies, 2 runs (8 atoms, 72 k-points): 5 s (bands at 13 k-points) and 7 s (bands at 64 k-points) on 4 vCPUs (AMD EPYC).", "r²SCAN+SOC single point with band energies (8 atoms, 72 k-points, with a search for the band edges over many further k-points): 5 s on 16 vCPUs (AMD EPYC).", "Together these used 2.8 vCPU-minutes."]}}